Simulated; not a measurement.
{"formula": "CuMg2TeO6", "space_group": "P1", "property": "refractive index and optical absorption", "method": {"name": "r²SCAN by independent particles, moved to HSE06's gap, without excitons, local fields, phonons or spin–orbit coupling", "program": "dft", "known_error": "We have no test on magnets, and in our tests on 54 other crystals with direct gaps over 1.2 eV, it missed the refractive index measured below the gap by 3% on average."}, "notes": ["The onsets share the error of HSE06's gap. In our tests on nine magnetic oxides of copper, HSE06's gap was always wider than the measured one, by 1.4 eV on average.", "The remaining notes are on the crystal's structure and ground state.", "r²SCAN can choose the wrong magnetic order, or give one to a crystal that really has none."], "caution": "Some of these results are doubtful; see the notes after them.", "structure": {"cell": {"a": 5.014, "b": 5.212, "c": 5.339, "alpha": 63.74, "beta": 89.63, "gamma": 62.1}, "sites": [["Cu", "1a", 0, 0, 0], ["Mg", "1a", 0.2101, 0.5729, 0.6203], ["Mg", "1a", 0.7401, 0.5412, 0.1491], ["Te", "1a", 0.5146, 0.9749, 0.5315], ["O", "1a", 0.1403, 0.0778, 0.3088], ["O", "1a", 0.2893, 0.1016, 0.7955], ["O", "1a", 0.4429, 0.4131, 0.3395], ["O", "1a", 0.5893, 0.534, 0.7872], ["O", "1a", 0.7903, 0.8087, 0.3119], ["O", "1a", 0.8978, 0.8008, 0.8086]], "relaxed_in": "r²SCAN", "starting_structure": "a calculated one from the Alexandria database"}, "values": {"refractive_index_at_long_wavelengths": 1.87, "electronic_permittivity": 3.48, "refractive_index_at_589_nm": 1.9, "refractive_index_at_589_nm_by_polarisation": {"at 60° from b": 1.85, "at 31° from b": 1.92, "at 34° from c": 1.93}, "birefringence_at_long_wavelengths": 0.073, "birefringence_at_589_nm": 0.087, "abbe_number": 32, "onset_of_direct_absorption_at_1_per_μm_eV": 3.85, "onset_above_band_gap_eV": 0.08, "onset_of_direct_absorption_at_10_per_μm_eV": 3.88, "direct_absorption_at_589_nm_per_μm": 0, "efficiency_of_an_ideal_solar_cell_0.5_μm_thick_by_direct_absorption_percent": 0.2}, "ground_state": {"method": "r²SCAN", "program": "dft", "energy_above_hull_meV_per_atom": 46, "magnetic_order": "antiferromagnetic"}, "notes_on_the_results": {"notes": ["Every transition is moved up by 2.54 eV, which makes the least direct gap 3.85 eV, as in HSE06. The band gap in HSE06 is 3.77 eV, and without phonons nothing is absorbed between the two.", "The transition across r²SCAN's least direct gap is weak: its Kane energy 2|p|²/m is 0.03 eV, as a mean over polarisations. No transition at that point up to 3.0 eV higher has a mean Kane energy of 1 eV. But absorption is strong just above that gap, so the transition across the least direct gap doesn't describe the edge.", "The polarisations' onsets lie close together: their spread, from where one reaches 1 per μm to where all do, is 0.02 eV.", "Up to 11 eV, the mean ε₂, smoothed by 0.1 eV, has peaks of 0.55 at 4.5 eV, 1.9 at 5.8 eV and 2.3 at 6.9 eV.", "The shift exceeds the gap that it corrects, so the strength of the absorption near the edge is uncertain. Where that absorption is strong, the index is uncertain too, even at long wavelengths. In a magnet one shift for all transitions is crude, and those within an ion's own shell, which colour many such crystals, are missing. If p, d or f levels of Te form a band edge, spin–orbit coupling mixes them, which can brighten a weak or forbidden transition, though not one that parity forbids.", "The remaining notes are on the crystal's structure and ground state.", "Without a U, the gap in r²SCAN of a compound with moments on an open d shell can be several times too narrow."]}, "run_times": {"this_property": ["HSE06 single point with band energies (20 atoms, 32 k-points, bands at 1 k-point, spin-polarised): 63 s on 16 vCPUs (AMD EPYC).", "r²SCAN single point with independent-particle optics (20 atoms, 192 k-points, 96-point k-mesh for the optics, 142 bands, k·p interpolation between the k-points, spin-polarised): 87 s on 16 vCPUs (AMD EPYC).", "r²SCAN single point with independent-particle optics (20 atoms, 192 k-points, 1 k-point for the optics, 25 empty bands, spin-polarised): 1.8 min on 16 vCPUs (AMD EPYC).", "Together these used 69 vCPU-minutes."]}}